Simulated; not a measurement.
{"step": "HCOOH* → CHOH* + O*", "covered_by": "Br*, 6 in the cell, or 5.3 a nm²", "face": "Mo(110)", "about": "Part of a network of reactions for the thermal atomic layer deposition of Mo on itself. The slab was cut from the crystal at rev-vdW-DF2's lattice (a = 3.149 Å), and is 6.7 Å thick, with its lowest 50% of atoms held. In rev-vdW-DF2's tests of this slab with Cl, CO and an adatom, a finer k-mesh than the energies' moved an energy of adsorption by up to 0.03 eV (1.5%), a wider cell (where the site was the same) by 0.02 eV (0.8%), and more held layers by 0.02 eV (0.9%), where the percentages are of those energies' mean size. ", "method": "Plane-wave PAW DFT in our DFT code. rev-vdW-DF2 made the structures and vibrations, from starts that learned potentials proposed, and r²SCAN+rVV10, optB88-vdW and RPBE are single points on those structures. optB88-vdW is close kin to rev-vdW-DF2, so their agreement shows little. RPBE has no dispersion, so it binds large fragments too weakly, to the slab and to each other. A star marks what is adsorbed. Energies are electronic, with no zero-point energy unless they say so. PET-MAD ran with D3 dispersion. The slab is Mo64, with its lowest 32 atoms held, in a cell of 1.12 nm² by 22.5 Å, with a dipole correction. Its k-mesh is 2×2 shifted for structures and 3×3 for energies, which are extrapolated from a Gaussian smearing of 0.2 eV. Each energy had a search for lower electronic states. rev-vdW-DF2's also tested for a magnet, and the other methods have spin only where it found one. In a bond or a structure the slab's atoms are marked (s) and the layer's (l), and z is from the slab's highest atom under the layer alone. Atoms count as bonded within 1.22 times the sum of their covalent radii plus 0.1 Å, and hollows of different stacking aren't told apart. Wavenumbers are with the slab held still, so by the reduced mass the stretch of a bond to one of its atoms is too low, by up to about half where that atom is much the lighter. The layer is held still too, so the stretch of a heavy atom's bond to one of its light atoms can be several times too low. The layer's copies are spectators, and whatever the equation names is added to them. Every structure has that same count, which stay whole on the slab but are arranged anew, and its energy is taken against the layer alone, as its own search arranged it, which needn't be the lowest way. What is added can squeeze the spectators into the rest of a small cell, which can cost more than on a wide face at this coverage. Only a metal atom that is added, bare or in a complex, may bond to spectators, and not if one of its ligands is their like. Any other bond to one counts as another species, and so as another step. Whether such a layer would form, or last at a process's temperature, isn't tested here. Each reactant and product is at its lowest found, in a cell of its own with the whole layer.", "the_layer_alone_in_rev-vdW-DF2": {"copies_by_their_bonds": {"Br to 3 Mo": 6}}, "search": "The learned potential PET-MAD began 18 scans and 40 guesses with the bonds half made, tried tops in 80 further arrangements of the spectators, and refined the lowest. DFT tried 3 of its lowest paths, and a lower one may exist. Moves between sites, of the spectators too, are taken to be faster than the step.", "known_errors": ["Against 15 barriers of small molecules on Ru, Rh, Ir and NiAl, derived from measurements (three are those of functionals that match molecular beams, one of them RPBE), the mean absolute error was 0.41 eV (46% of the mean size) in rev-vdW-DF2, 0.50 (55%) in r²SCAN+rVV10, 0.35 (39%) in optB88-vdW and 0.16 (18%) in RPBE. On average rev-vdW-DF2 put the 7 from the gas 0.56 eV (77%) too low, the 5 splittings on the surface 0.29 eV (31%) too low and the 3 recombinations 0.28 eV (22%) too high. In rev-vdW-DF2, 29 differences between them of over 0.2 eV (0.87 on average) were 58% off, and 86% had the right sign. So rev-vdW-DF2 missed our pass mark (0.2 eV and 25%, with differences under 50% off and 85% right in sign). RPBE met it. Trends between faces are barely tested. No measured case had a halogen, a precursor or a large ligand, or was on Mo or a silicide.", "That check is of clean faces. Among spectators only two values were checked, water's binding among O on Ru and CO's barrier to burning among O on Rh (with 0.44 of a layer, against the measured 0.5), and the mean absolute error was 0.18 eV (20% of the mean size) in rev-vdW-DF2, 0.33 (37%) in r²SCAN+rVV10, 0.18 (21%) in optB88-vdW and 0.27 (30%) in RPBE. These are too few for a pass.", "A lower arrangement may exist. A fragment that is no step's reactant has seldom had such a start.", "Of 161 random states and tops on covered faces, a search twice as long from another seed found one lower by over 0.1 eV for 29 (18%), by 1.12 eV at most, and only a higher one for 25. It found one for 1 of the 2 that had none.", "In 14 random cases with no spin in the narrower cells, VASP's r²SCAN+rVV10 gave the saddles' heights over their two ends within 0.008 eV of this program's on average (1.0% of their mean size), and 0.04 eV at worst."], "outcome": "The top is a saddle that was converged on DFT's forces, with a negative curvature along its mode. DFT relaxations from its two sides gave the structures before and after it. Those could stop at 0.05 eV/Å, so either may be a shelf and no true minimum.", "top_above_the_reactants_eV": {"covered": {"rev-vdW-DF2": 0.37, "r²SCAN+rVV10": 0.42, "optB88-vdW": 0.33, "RPBE": 0.28, "range": "0.14 eV, 40% of their mean size (0.09 eV without RPBE)"}, "clean": {"rev-vdW-DF2": 0.38, "r²SCAN+rVV10": 0.4, "optB88-vdW": 0.36, "RPBE": 0.39}}, "top_above_the_free_molecule_eV": {"covered": {"rev-vdW-DF2": -0.68, "r²SCAN+rVV10": -0.88, "optB88-vdW": -0.71, "RPBE": 0.45, "range": "1.33 eV, 196% of their mean size (0.20 eV without RPBE)", "signs": "differ, but only by RPBE's"}, "clean": {"rev-vdW-DF2": -1.31, "r²SCAN+rVV10": -1.54, "optB88-vdW": -1.36, "RPBE": -0.28}}, "top_above_the_products_eV": {"covered": {"rev-vdW-DF2": 1.21, "r²SCAN+rVV10": 1.34, "optB88-vdW": 1.16, "RPBE": 1.14, "range": "0.20 eV, 16% of their mean size (0.18 eV without RPBE)"}, "clean": {"rev-vdW-DF2": 1.51, "r²SCAN+rVV10": 1.61, "optB88-vdW": 1.46, "RPBE": 1.51}}, "reaction_energy_eV": {"covered": {"rev-vdW-DF2": -0.85, "r²SCAN+rVV10": -0.92, "optB88-vdW": -0.83, "RPBE": -0.87, "range": "0.09 eV, 10% of their mean size (0.09 eV without RPBE)", "signs": "agree"}, "clean": {"rev-vdW-DF2": -1.13, "r²SCAN+rVV10": -1.21, "optB88-vdW": -1.1, "RPBE": -1.12}}, "rise_of_the_top_from_the_clean_face_eV": {"rev-vdW-DF2": 0.64, "r²SCAN+rVV10": 0.66, "optB88-vdW": 0.65, "RPBE": 0.73, "range": "0.09 eV, 13% of their mean size (0.02 eV without RPBE)", "signs": "agree"}, "rates": {"about": "By transition-state theory, at kT/h over the highest in free energy of the top and the two sides, with no tunnelling, diffusion or count of equivalent paths. Where two fragments meet, a constant is per site, and is to be multiplied by both coverages. The adsorbate's atoms vibrate harmonically on a rigid slab, with imaginary modes and those under 50 cm⁻¹ raised to that, which understates the entropy of what is loosely bound. They leave out the layer's own vibrations and the entropy of its arrangements.", "°C": [200, 300, 400], "forward": {"rev-vdW-DF2_zero_point_change_to_the_top_eV": -0.02, "rev-vdW-DF2_prefactor_over_the_top_at_300_°C_per_s": "1.1e+13", "log10_rate_constant_per_s": {"rev-vdW-DF2": [9.3, 10.0, 10.5], "r²SCAN+rVV10": [8.8, 9.6, 10.1], "optB88-vdW": [9.7, 10.3, 10.8], "RPBE": [10.3, 10.8, 11.2], "range": [1.5, 1.2, 1.1], "range_without_RPBE": [0.9, 0.7, 0.7]}}, "backward": {"rev-vdW-DF2_zero_point_change_to_the_top_eV": 0.07, "rev-vdW-DF2_prefactor_over_the_top_at_300_°C_per_s": "3.2e+12", "log10_rate_constant_per_s": {"rev-vdW-DF2": [-1.1, 1.2, 2.9], "r²SCAN+rVV10": [-2.5, 0.1, 1.9], "optB88-vdW": [-0.5, 1.7, 3.3], "RPBE": [-0.4, 1.9, 3.4], "range": [2.1, 1.8, 1.5], "range_without_RPBE": [2.0, 1.6, 1.4]}}, "from_the_gas": {"about": "Of an ideal gas that is trapped at every collision, and then either leaves or takes this step, on 15 sites a nm². It assumes a free way to where the path begins, which may be a ready hole in the layer, so the real chance may be orders of magnitude lower.", "collisions_per_site_and_s_at_10_Pa": [12000.0, 11000.0, 10000.0], "log10_chance_per_collision_if_the_way_in_is_free": {"rev-vdW-DF2": [0.0, 0.0, -0.2], "r²SCAN+rVV10": [0.0, 0.0, 0.0], "optB88-vdW": [0.0, 0.0, -0.2], "RPBE": [-9.9, -9.0, -8.3], "range": [9.9, 9.0, 8.3], "range_without_RPBE": [0.0, 0.0, 0.2]}}}, "in_rev-vdW-DF2": {"apart": {"HCOOH*": "O to 2 Mo; C to 3 Mo; O to 1 Mo", "CHOH*": "C to 3 Mo; H to 1 Mo", "O*": "O to 3 Mo"}, "along_the_path": {"before": {"eV_against_the_top_on_the_structures_mesh": -0.01, "parting_O1–C2_Å": 1.53, "bonded": "O to 3 Mo; C to 1 Mo"}, "top": {"eV_against_the_top_on_the_structures_mesh": 0.0, "parting_O1–C2_Å": 1.67, "bonded": "O to 3 Mo; C to 1 Mo"}, "after": {"eV_against_the_top_on_the_structures_mesh": -0.42, "parting_O1–C2_Å": 2.6, "bonded": "O to 3 Mo; C to 1 Mo"}}, "at_the_top": {"bonds_to_the_slab_Å": {"O1–Mo(s)": [2.08, 2.14, 2.15], "C2–Mo(s)": [2.16]}, "own_bonds_Å": {"O1–C2": 1.67, "C2–H3": 1.1, "C2–O4": 1.33, "O4–H5": 0.99}, "bader_charge_e": -0.91, "bader_charges_e": {"O1": -1.0, "C2": 0.59, "H3": 0.06, "O4": -1.11, "H5": 0.56}, "work_function_eV": {"the_layer_alone": 4.43, "with_it": 4.56}, "wavenumbers_cm-1": "205i 125 174 252 301 449 463 531 608 1039 1167 1220 1345 2999 3370", "to_the_nearest_spectators_Å": ["H5–Br(l) 2.37", "H3–Br(l) 2.83", "O1–Br(l) 3.00"], "structure_Å": "O1 0.00 0.00 1.28; C2 1.10 -0.94 2.11; H3 0.41 -1.64 2.61; O4 1.76 -0.25 3.03; H5 2.51 0.25 2.63; Mo(s) -1.49 -0.95 0.05; Mo(s) 1.29 -0.95 -0.04; Mo(s) 0.39 1.68 0.01; Br(l) 4.37 1.68 2.27; Br(l) 0.59 -4.41 2.03; Br(l) -2.89 0.16 2.05"}}, "notes": ["In RPBE the reactant lies above the free molecule at this structure, so barriers and rates from that state mean little there."], "doubts": ["The barrier to getting through the layer from the gas has no estimate here, and may be what limits this step.", "Some of these results are doubtful; see the notes after them."], "notes_on_the_results": {"doubts": ["In rev-vdW-DF2 1 of 5 starts of CHOH* didn't stay as they were. The lowest of those became COH* + H*, 0.66 eV below the given state, which may be short-lived.", "In rev-vdW-DF2 1 of 5 starts of CHOH* on the clean face didn't stay as they were. The lowest of those became COH* + H*, 0.67 eV below the given state, which may be short-lived."]}, "run_times": ["a search for a fragment's layers with the learned potential PET-MAD (78 atoms): 1,186 s on 16 vCPUs (AMD EPYC).", "anneals by molecular dynamics, and relaxations with a learned potential, and not DFT (70 atoms): 137 s on one shared H100.", "relaxations with a learned potential, and not DFT (70 atoms): 1 s on one shared H100.", "rev-vdW-DF2 relaxation of a slab in our DFT code, 4 runs (70 atoms): 35 to 64 s each on 16 vCPUs (AMD EPYC).", "rev-vdW-DF2 single point on a slab in our DFT code, with a search for lower electronic states, 3 runs (70 to 75 atoms): 38 to 708 s each on 16 vCPUs (AMD EPYC, Intel Xeon).", "a search for a fragment's poses with the learned potential PET-MAD (69 atoms): 295 s on 16 vCPUs (AMD EPYC).", "a search for a step's saddles with the learned potential PET-MAD, 2 runs (69 to 75 atoms): 1,124 to 1,169 s each on 16 vCPUs (AMD EPYC).", "a search for a fragment's poses among spectators with the learned potential PET-MAD (75 atoms): 291 s on 16 vCPUs (AMD EPYC).", "rev-vdW-DF2 search for a saddle and its ends in our DFT code, with the learned potential PET-MAD choosing the steps (75 atoms): 917 s on 16 vCPUs (Intel Xeon).", "r²SCAN+rVV10 single point on a slab in our DFT code, with a search for lower electronic states, 2 runs (70 to 75 atoms): 92 to 280 s each on 16 vCPUs (AMD EPYC, Intel Xeon).", "optB88-vdW single point on a slab in our DFT code, with a search for lower electronic states, 2 runs (70 to 75 atoms): 28 to 106 s each on 16 vCPUs (AMD EPYC, Intel Xeon).", "RPBE single point on a slab in our DFT code, with a search for lower electronic states, 2 runs (70 to 75 atoms): 28 to 59 s each on 16 vCPUs (AMD EPYC).", "rev-vdW-DF2 force constants of an adsorbate by finite differences in our DFT code (75 atoms): 1,758 s on 16 vCPUs (Intel Xeon)."]}